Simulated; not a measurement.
{"formula": "Rh5Ge3", "space_group": "Pbam", "property": "plasma frequency and Fermi velocity", "method": {"name": "r²SCAN", "program": "The DFT code and BoltzTraP2 26.3.1", "known_error": "In our tests on 28 metals, its plasma frequencies missed the measured ones by 13% in the median and were mostly too high, most of all in the magnets Fe and FeSn, at 1.7 and 2.6 times the measured."}, "notes": ["BoltzTraP2 interpolated the bands from 1065 irreducible k-points. The sums over the Fermi surface are at 300 K, without spin–orbit coupling. The plasma frequency is Drude's, unscreened. All electrons are taken to have one mean free path λ, which isn't calculated. Correlations that make electrons heavier are left out."], "values": {"plasma_frequency_eV": 2.52, "rms_fermi_velocity_1e5_m_per_s": 2.37, "resistivity_times_mean_free_path_1e-16_ohm_m2": 20.1, "lowest_plasma_frequency_eV": 1.98, "highest_plasma_frequency_eV": 2.83, "resistivity_times_mean_free_path_along_best_axis_1e-16_ohm_m2": 16.2, "resistivity_times_mean_free_path_along_worst_axis_1e-16_ohm_m2": 29.4}, "structure": {"cell": {"a": 5.482, "b": 10.497, "c": 3.943}, "sites": [["Rh", "2a", 0, 0, 0], ["Rh", "4g", 0.1596, 0.2856, 0], ["Rh", "4h", 0.1637, 0.6085, 0.5], ["Ge", "2c", 0, 0.5, 0], ["Ge", "4h", 0.0917, 0.8444, 0.5]], "relaxed_in": "r²SCAN", "starting_structure": "a calculated one from the Materials Project"}, "ground_state": {"method": "r²SCAN", "program": "dft", "energy_above_hull_meV_per_atom": 25, "magnetic_order": "none"}, "notes_on_the_results": {"notes": ["The plasma frequency is 2.83 eV along c, 2.68 along a and 1.98 along b, with a root mean square of 2.52.", "The resistivity times λ is 16.2 × 10⁻¹⁶ Ω m² along c, 18.7 along a and 29.4 along b, with a harmonic mean of 20.1."]}, "run_times": {"this_property": ["r²SCAN single point with band energies, 8 runs (16 atoms, 192 k-points): from 12 s (bands at 70 k-points) to 34 s (bands at 532 k-points) on 16 vCPUs (AMD EPYC), summing to 3.0 min.", "BoltzTraP2, band interpolation and Boltzmann transport, 4 runs (16 atoms, 7 bands): from 3 s (70 irreducible k-points) to 7 s (1,065 irreducible k-points) on 4 vCPUs, summing to 16 s.", "Together these used 49 vCPU-minutes."]}}